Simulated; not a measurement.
{"formula": "ZrPdZn", "space_group": "Cmcm", "property": "relaxed structure and formation energy", "method": {"name": "r²SCAN", "program": "dft", "known_error": "On alloys and other crystals with few anions or none in our tests, it missed measured formation enthalpies by 0.05 eV per atom and volumes by 1.5% on average. Its competing phases and elements may have used any of our builds. Put on one zero, their energies agreed within 0.13 meV per atom in nine of ten, but about one magnetic run in fifty ended in another state."}, "notes": ["A learned potential took the relaxation's first steps, and DFT finished it. No distortion of lower symmetry was looked for, except any that an order of spins or orbitals brings, so the crystal may be unstable against one.", "The hull is built from a list of measured and predicted phases of these elements, in the same method. Most of those were relaxed by a learned potential and then loosely by DFT, which in a few left the potential's cell as it was.", "In our tests the cohesive energies of 22 transition metals missed by 0.4 eV per atom on average, and a compound carries its elements' errors in proportion.", "The states at the Fermi level are averaged over about 0.1 eV.", "The formation energy is relative to ω-Zr (lower in r²SCAN than its usual form), fcc Pd (ferromagnetic in r²SCAN, unlike the real metal; the moments lower that metal by about 10 meV per Pd atom) and hcp Zn."], "structure": {"cell": {"a": 4.345, "b": 9.042, "c": 5.27}, "sites": [["Zr", "4c", 0, 0.2993, 0.25], ["Pd", "4c", 0, 0.6064, 0.25], ["Zn", "4a", 0, 0, 0]], "relaxed_in": "r²SCAN", "before_relaxation": {"source": "a calculated one from the Open Quantum Materials Database", "space_group": "Cmcm", "cell": {"a": 4.377, "b": 9.058, "c": 5.339}, "sites": [["Zr", "4c", 0, 0.2996, 0.25], ["Pd", "4c", 0, 0.6085, 0.25], ["Zn", "4a", 0, 0, 0]]}}, "values": {"formation_energy_eV_per_atom": -0.605, "energy_above_hull_meV_per_atom": 0, "cohesive_energy_eV_per_atom": 4.36, "band_gap_eV": 0.0, "states_at_fermi_level_per_eV_per_atom": 0.58, "unenhanced_sommerfeld_coefficient_mJ_per_K2_per_mol_of_atoms": 1.37, "density_g_per_cm3": 8.44, "volume_Å3_per_atom": 17.25, "magnetic_order": "none", "dimensions_of_bonding": 3, "is_polar": false, "nearest_neighbours_Å": {"Zn–Zn": 2.64, "Pd–Zn": 2.72, "Zr–Pd": 2.77}, "neighbours": {"Zr": "5 Pd (2 at 2.77, 1 at 2.78 and 2 at 2.79 Å), 6 Zn (2 at 3.01 and 4 at 3.12 Å) and 4 Zr at 3.53 Å", "Pd": "4 Zn at 2.72 Å and 5 Zr (2 at 2.77, 1 at 2.78 and 2 at 2.79 Å)", "Zn": "2 Zn at 2.64 Å, 4 Pd at 2.72 Å and 6 Zr (2 at 3.01 and 4 at 3.12 Å)"}, "shortest_distances_of_other_pairs_Å": {"Pd–Pd": 3.26}, "lowest_mixture_of_other_formulas": [{"formula": "Zr2Pd3Zn", "space_group": "P4mm", "share_of_atoms": 0.667, "formation_energy_eV_per_atom": -0.705, "structure_is_from": "OQMD"}, {"formula": "ZrZn2", "space_group": "Fd-3m", "share_of_atoms": 0.333, "formation_energy_eV_per_atom": -0.374, "structure_is_from": "the Materials Project"}], "energy_above_that_mixture_meV_per_atom": -10}, "notes_on_the_results": {"notes": ["Another structure of this formula, one from our own calculations in space group P-62m, lies 5 meV per atom above the crystal, which counts as a tie, and has nearly the same volume.", "No lower state came from starting with parallel or opposed spins."]}, "run_times": {"relaxation_and_ground_state": ["The learned potential PET-MAD, first guess at the structure, which DFT may not use (6 atoms): 16 s on 4 vCPUs (AMD EPYC).", "r²SCAN single point, 10 runs: from 7 s (6 atoms, 300 k-points, light settings) to 31 s (12 atoms, 150 k-points, spin-polarised, light settings) on 4 vCPUs (AMD EPYC), summing to 2.5 min.", "r²SCAN single point, 2 runs (12 atoms, spin-polarised, light settings): 17 s (150 k-points) and 18 s (192 k-points) on 16 vCPUs (AMD EPYC).", "r²SCAN relaxation (6 atoms, 384 k-points, 6 steps): 23 s on 4 vCPUs (AMD EPYC).", "r²SCAN single point with band energies (6 atoms, 480 k-points, bands at 357 k-points): 9 s on 16 vCPUs (AMD EPYC).", "Together these used 24 vCPU-minutes."]}}